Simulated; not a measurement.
{"formula": "CaBi4O9", "space_group": "P2/c", "property": "elastic stiffness", "method": {"name": "r²SCAN, from the stresses under strains of about 1% with the atoms relaxed, at 0 K", "program": "dft", "known_error": "In our tests of r²SCAN on semiconductors and insulators without moments, the bulk modulus was typically 6% from the measured one (167 crystals), and the shear modulus 4%, mostly too high (57)."}, "notes": ["The constants are the independent ones, in Voigt's notation, with x along a and y in the plane of a and b.", "The first three moduli are a polycrystal's, as Hill's means of Reuss's and Voigt's bounds, and they give the sound speeds and the Debye temperature. The hydrostatic bulk modulus is a single crystal's, in the limit of zero pressure. The minimum conductivity is Cahill's estimate of what vibrations alone would carry in the same solid fully disordered, at high temperature, and isn't the crystal's.", "An elastically stable crystal can still have unstable vibrations.", "The values leave out spin–orbit coupling.", "The remaining notes are on the crystal's structure and ground state.", "The gap in r²SCAN is typically 20 to 30% too narrow, by our tests."], "structure": {"cell": {"a": 8.248, "b": 5.712, "c": 11.406, "beta": 129.98}, "sites": [["Ca", "2e", 0, 0.2399, 0.25], ["Bi", "4g", 0.202, 0.2992, 0.0497], ["Bi", "4g", 0.3882, 0.2491, 0.8541], ["O", "2f", 0.5, 0.4274, 0.25], ["O", "4g", 0.1062, 0.4219, 0.6372], ["O", "4g", 0.1792, 0.0747, 0.1744], ["O", "4g", 0.2694, 0.047, 0.9523], ["O", "4g", 0.2896, 0.4846, 0.4449]], "relaxed_in": "r²SCAN", "starting_structure": "a calculated one from the Materials Project"}, "values": {"bulk_modulus_GPa": 81.8, "shear_modulus_GPa": 42.3, "young_modulus_GPa": 108, "poisson_ratio": 0.28, "elastically_stable": true, "elastic_constants_GPa": {"C11": 137, "C12": 25.4, "C13": 63.6, "C22": 134, "C23": 60.8, "C33": 200, "C44": 46.5, "C55": 49.8, "C66": 22.0, "C15": -6.9, "C25": 1.3, "C35": -7.2, "C46": 0.3}, "density_g_per_cm3": 8.23, "hydrostatic_bulk_modulus_GPa": 78.1, "bulk_modulus_bounds_GPa": [78.1, 85.6], "shear_modulus_bounds_GPa": [39.5, 45.1], "universal_anisotropy_index": 0.8, "bulk_over_shear_modulus": 1.94, "young_moduli_along_x_y_z_GPa": [116, 115, 151], "linear_compressibilities_along_x_y_z_per_TPa": [5.56, 5.72, 1.53], "longitudinal_sound_speed_km_per_s": 4.1, "transverse_sound_speed_km_per_s": 2.27, "mean_sound_speed_km_per_s": 2.53, "debye_temperature_K": 307, "minimum_lattice_thermal_conductivity_W_per_m_K": 0.8}, "ground_state": {"method": "r²SCAN", "program": "dft", "energy_above_hull_meV_per_atom": 26, "magnetic_order": "none"}, "run_times": {"this_property": ["r²SCAN relaxation in a fixed cell for the elastic constants, 9 runs (28 atoms, 48 k-points): from 11 s (1 step) to 56 s (7 steps) on 16 vCPUs (AMD EPYC), summing to 6.1 min."]}}